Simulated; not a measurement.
{"formula": "PbMn(SO4)2", "space_group": "P4_32_12", "property": "Bader charges", "method": {"name": "r²SCAN+U (U = 1.7 eV on Mn), with Bader's analysis of the density", "program": "our DFT code", "known_error": "In our tests on over 100 crystals, our DFT code's and VASP's mean charges of an element differed by 0.01 e in the median, and by about 0.3 e at most, in perchlorates, where our DFT code's match a calculation with all the electrons."}, "notes": ["A Bader charge is not an oxidation state: in a salt it's usually smaller, and in an alloy it also counts how the atoms share the space.", "Our own script averages the atoms' charges, and gives any maximum of the density on a bond between two like atoms of a non-metal or metalloid to those atoms.", "The values leave out spin–orbit coupling.", "The remaining notes are on the crystal's structure and ground state.", "In our tests on oxides of divalent Mn or Ni, the gap in r²SCAN with a U was mostly too narrow, by up to 1.8 eV.", "With spin–orbit coupling a gap in r²SCAN+U is usually too narrow, so it needn't be nearer the real one than the gap without.", "r²SCAN+U can choose the wrong magnetic order, or give one to a crystal that really has none."], "caution": "The crystal's structure or ground state is in some doubt; see the notes after the results.", "values": {"mean_charges_e": {"Pb": 1.6, "Mn": 1.66, "S": 4.08, "O": -1.43}, "mean_basin_volumes_Å3": {"Pb": 20.8, "Mn": 10.5, "S": 3.5, "O": 15.0}}, "structure": {"cell": {"a": 6.774, "c": 13.818}, "sites": [["Pb", "4a", 0.2492, 0.2492, 0], ["Mn", "4a", 0.6659, 0.6659, 0], ["S", "8b", 0.1744, 0.7543, 0.0073], ["O", "8b", 0.0099, 0.3599, 0.4953], ["O", "8b", 0.1107, 0.1597, 0.2644], ["O", "8b", 0.115, 0.7905, 0.5767], ["O", "8b", 0.1212, 0.8295, 0.4049]], "relaxed_in": "r²SCAN+U (U = 1.7 eV on Mn)", "starting_structure": "a measured one from the Crystallography Open Database"}, "ground_state": {"method": "r²SCAN+U", "program": "our DFT code", "energy_above_hull_meV_per_atom": 0, "magnetic_order": "antiferromagnetic"}, "notes_on_the_results": {"notes": ["The remaining notes are on the crystal's structure and ground state.", "The ground state's band edges weren't searched for again with spin–orbit coupling, so its gap with that may be too wide."]}, "run_times": {"this_property": ["Our DFT code, r²SCAN+U single point with Bader charges (96 atoms, 32 k-points, spin-polarised): 7.0 min on 16 vCPUs (AMD EPYC)."]}}